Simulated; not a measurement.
{"formula": "SrCI", "space_group": "C2/m", "property": "orbital make-up of the electronic states", "method": {"name": "r²SCAN+rVV10, with Löwdin's projections of the states", "program": "our DFT code", "known_error": "In our tests on 61 crystals, our DFT code and VASP agreed within 0.05 eV on a centre and 1 point on a share nine times in ten, but another choice of orbitals often changes a share by 10 to 60% of itself, and typically moves a centre by 0.1 eV, or by 0.3 for an early metal's d and 0.7 for a metal's p."}, "notes": ["Our DFT code projects the states on free atoms' orbitals, made orthogonal by Löwdin's method, and our own script averages over energy, so counts and shares are approximate.", "A shell's centre is the mean energy of the middle 80% of its filled states, over all its element's atoms, and its marks are the means around their 10% and 90% points. Its count includes its share of the bonds, so a formally empty shell has one too.", "Energies are from the valence-band top, and states are counted down to −17 eV. A shell may have gaps between its marks, so its centre is a mean and needn't be a level. Weight in a distant band can pull a mark far out, and the centre too.", "The shares of the highest filled and the lowest empty state are means over any states that are degenerate with them. Those within 0.3 eV can differ, since a flatter band nearby can outweigh that state.", "The rest of the states lies in shells that aren't named, such as most elements' outer s, or in no orbital, as between the atoms. Most metals' empty p shells aren't projected on, so their neighbours' counts and shares take in part of that weight.", "The empty d shell of Sr is projected on for the shares, and not for the counts.", "The d shell of Sr is wide enough to take in part of the neighbours' states, so its weight in the filled states can be too high.", "These states are calculated without spin–orbit coupling, which would split I 5p.", "The remaining notes are on the crystal's structure and ground state.", "The gap in r²SCAN+rVV10 is typically 20 to 30% too narrow, by our tests.", "With spin–orbit coupling a gap in r²SCAN+rVV10 is usually too narrow, so it needn't be nearer the real one than the gap without."], "structure": {"cell": {"a": 7.36, "b": 5.025, "c": 10.23, "beta": 89.02}, "sites": [["Sr", "4i", 0.1725, 0, 0.1568], ["C", "4g", 0, 0.3754, 0], ["I", "4i", 0.1957, 0, 0.6636]], "relaxed_in": "r²SCAN+rVV10", "starting_structure": "a calculated one from the Alexandria database"}, "values": {"filled_shells": {"C 2p": {"electrons_per_atom": 3.3, "centre_eV": null, "lower_mark_eV": null, "upper_mark_eV": -0.8}, "I 5p": {"electrons_per_atom": 5.7, "centre_eV": -0.91, "lower_mark_eV": -1.8, "upper_mark_eV": -0.3}}, "shares_within_0.3_eV_of_the_valence_band_top_percent": {"I 5p": 84, "C 2p": 8, "Sr 4d": 6, "the rest": 2}, "shares_within_0.3_eV_of_the_conduction_band_bottom_percent": {"Sr 4d": 59, "C 2p": 33, "I 5p": 5, "the rest": 3}, "shares_of_the_highest_filled_state_percent": {"I 5p": 84, "C 2p": 12, "Sr 4d": 4, "the rest": 1}, "shares_of_the_lowest_empty_state_percent": {"Sr 4d": 67, "C 2p": 25, "I 5p": 5, "the rest": 3}}, "ground_state": {"method": "r²SCAN+rVV10", "program": "our DFT code", "energy_above_hull_meV_per_atom": 59, "magnetic_order": "none"}, "notes_on_the_results": {"notes": ["Part of C 2p lies far down, among the s bands, which pull its lower mark down to −7.5 eV, and can pull its centre too, which comes out at −2.09 eV, so neither is given as a value."]}, "run_times": {"this_property": ["Our DFT code, r²SCAN+rVV10 single point with density of states, 2 runs (6 atoms, 108 k-points, 1,176-point k-mesh for the density of states): 25 to 27 s each on 16 vCPUs (Intel Xeon).", "Of these, the runs added for the analysis of the shells (methods run: r²SCAN+rVV10) used 6.7 vCPU-minutes.", "Of these, the runs added for the analysis of the band edges (methods run: r²SCAN+rVV10) used 7.2 vCPU-minutes.", "A calculation may also rest on runs that weren't added for it."]}}